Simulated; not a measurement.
{"formula": "KBaHgBi", "space_group": "F-43m", "property": "orbital make-up of the electronic states", "method": {"name": "r²SCAN+rVV10, with Löwdin's projections of the states", "program": "our DFT code", "known_error": "In our tests on 61 crystals, our DFT code and VASP agreed within 0.05 eV on a centre and 1 point on a share nine times in ten, but another choice of orbitals often changes a share by 10 to 60% of itself, and typically moves a centre by 0.1 eV, or by 0.3 for an early metal's d and 0.7 for a metal's p."}, "notes": ["Our DFT code projects the states on free atoms' orbitals, made orthogonal by Löwdin's method, and our own script averages over energy, so counts and shares are approximate.", "A shell's centre is the mean energy of the middle 80% of its filled states, over all its element's atoms, and its marks are the means around their 10% and 90% points. Its count includes its share of the bonds, so a formally empty shell has one too.", "Energies are from the valence-band top, and states are counted down to −17 eV. A shell may have gaps between its marks, so its centre is a mean and needn't be a level. Weight in a distant band can pull a mark far out, and the centre too.", "The shares of the highest filled and the lowest empty state are means over any states that are degenerate with them. Those within 0.3 eV can differ, since a flatter band nearby can outweigh that state.", "The rest of the states lies in shells that aren't named, such as most elements' outer s, or in no orbital, as between the atoms. Most metals' empty p shells aren't projected on, so their neighbours' counts and shares take in part of that weight.", "The empty d shell of Ba is projected on for the shares, and not for the counts.", "The d shell of Ba is wide enough to take in part of the neighbours' states, so its weight in the filled states can be too high.", "These states are calculated without spin–orbit coupling, which would split Ba 5p, Bi 6p and Hg 5d, and could mix or swap the make-up of the band edges.", "The remaining notes are on the crystal's structure and ground state.", "The ground state's two gaps alone don't show whether spin–orbit coupling has inverted the bands.", "Without spin–orbit coupling, the gap in r²SCAN+rVV10 of a compound of Pb, Bi or Po can be far wider than the real one, as it is in PbTe and Bi₂Te₃.", "With spin–orbit coupling a gap in r²SCAN+rVV10 is usually too narrow, unless the bands are inverted, so it needn't be nearer the real one than the gap without."], "structure": {"cell": {"a": 8.329}, "sites": [["K", "4a", 0, 0, 0], ["Ba", "4b", 0.5, 0.5, 0.5], ["Hg", "4c", 0.25, 0.25, 0.25], ["Bi", "4d", 0.75, 0.75, 0.75]], "relaxed_in": "r²SCAN+rVV10", "starting_structure": "a calculated one from the Open Quantum Materials Database"}, "values": {"filled_shells": {"K 3p": {"electrons_per_atom": 6.0, "centre_eV": -14.5, "lower_mark_eV": -14.5, "upper_mark_eV": -14.5}, "Ba 5p": {"electrons_per_atom": 6.0, "centre_eV": -13.69, "lower_mark_eV": -13.7, "upper_mark_eV": -13.7}, "Hg 5d": {"electrons_per_atom": 10.0, "centre_eV": -7.13, "lower_mark_eV": -7.2, "upper_mark_eV": -7.1}, "Bi 6s": {"electrons_per_atom": 1.8, "centre_eV": -9.5, "lower_mark_eV": -9.6, "upper_mark_eV": -9.3}, "Bi 6p": {"electrons_per_atom": 4.7, "centre_eV": -0.82, "lower_mark_eV": -1.8, "upper_mark_eV": -0.3}}, "shares_within_0.3_eV_of_the_valence_band_top_percent": {"Bi 6p": 69, "Ba 5d": 9, "the rest": 22}, "shares_within_0.3_eV_of_the_conduction_band_bottom_percent": {"Ba 5d": 52, "Bi 6s": 7, "Bi 6p": 5, "the rest": 36}, "shares_of_the_highest_filled_state_percent": {"Bi 6p": 70, "Ba 5d": 3, "the rest": 26}, "shares_of_the_lowest_empty_state_percent": {"Ba 5d": 59, "Bi 6s": 8, "the rest": 33}}, "ground_state": {"method": "r²SCAN+rVV10", "program": "our DFT code", "energy_above_hull_meV_per_atom": 0, "magnetic_order": "none"}, "notes_on_the_results": {"notes": ["The highest energy at which K 3p holds most of the states is −14.46 eV, and the next band begins 0.65 eV above that. The highest energy at which Ba 5p holds most of the states is −13.61 eV, and the next band begins 3.80 eV above that."]}, "run_times": {"this_property": ["Our DFT code, r²SCAN+rVV10 single point with density of states, 2 runs (4 atoms, 5×5×5 k-mesh, 12×12×12 k-mesh for the density of states): 31 s each on 4 vCPUs (Intel Xeon).", "Of these, the runs added for the analysis of the shells (methods run: r²SCAN+rVV10) used 2.1 vCPU-minutes.", "Of these, the runs added for the analysis of the band edges (methods run: r²SCAN+rVV10) used 2.1 vCPU-minutes.", "A calculation may also rest on runs that weren't added for it."]}}